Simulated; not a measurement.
{"material": "amorphous SiO₂/largely crystalline HfO₂ with an oxide layer of 75% Ti and 25% Pr", "family": "dipole layers between amorphous silica and largely crystalline hafnia", "design": {"dopant": "Ti", "codopant": "Pr", "share": 25}, "added_cations_1e14_per_cm2": {"Pr": 1.81, "Ti": 5.44}, "method": "Learned potentials made this structure. NEP89 quenched the two films, and PET-MAD relaxed them, and then, with every mass set to 25 u, melted the middle of the stack at 5000 K, held it at 3200 K for 4.5 ps, cooled it to 1400 K in 9 ps and then to 100 K, and relaxed it. r²SCAN in our DFT code at 500 eV (PAW, Γ point, dipole correction) then relaxed it for up to 12 steps, towards 0.12 eV/Å. Atoms tagged 0 stayed where the potentials put them, and those tagged 2 moved as one body. The undoped stacks' and crystalline oxides' values were calculated beforehand in our DFT code, with the same PAW files. A threshold shift is the vacuum step of a blank, which is the same stack with a layer of HfO₂, less this stack's. The learned potential is poor for open 4f shells, so it melted La in place of Pr, and only the DFT relaxation tells the two apart. There Pr is trivalent, with its 4f electrons held in the core, so their levels are left out of the gap.", "check_against_measurements": "This method missed its check: for six elements, differences between mean shifts were 0.32 V off, where 0.25 was allowed and predicting no change gives 0.44. That supports a large change's direction, and not its size. The other quantities are unchecked. No measured shift was compared for Pr. Measured with Ti alone, in other stacks: about +0.25 V for 1 nm of its oxide (Maeng et al., Applied Physics Letters 96, 082905, 2010).", "limits": "There is no silicon channel, gate metal or fixed charge, and the layer was put at the interface by hand. The potentials have no explicit long-range electrostatics. PET-MAD's energies favour large dipoles more than r²SCAN's do, so it probably exaggerates differences between layers. The slab's free faces can set its gap. The melt's height is fixed by an assumed volume for each oxide, which the added thickness mostly repeats.", "note": "This is one small glass. Its step scatters from glass to glass by 0.6 to 1.2 V, depending on the layer, so only the mean of many is a prediction. A state's shares are as our DFT code divides it among the atoms, and another division would give other shares.", "caution": "Some of these results are doubtful; see the notes after them.", "zero_of_the_shifts": "The blank only adds HfO₂ to HfO₂, which should shift nothing, yet its vacuum step lies 0.26 ± 0.05 V from that of the stack with no layer, for an unknown cause. So the zero of these shifts is unsure by about that much, and those from the blank were mostly more negative than the measured ones. This layer's mean shift is negative from the blank and positive from the stack with no layer, so the calculation doesn't show which way it moves a threshold.", "threshold_shift_of_all_cells_V": {"mean": -0.144, "standard_error": 0.068, "cells": 127, "mean_from_the_stack_with_no_layer": 0.122}, "r2SCAN": {"vacuum_step_hafnia_less_silica_eV": -1.765, "slab_gap_eV": 3.093, "highest_filled_state_shares": {"Si": 0.0, "O": 0.95, "Hf": 0.04, "Ti": 0.0, "Pr": 0.0}, "lowest_empty_state_shares": {"Si": 0.01, "O": 0.2, "Hf": 0.01, "Ti": 0.78, "Pr": 0.0}, "threshold_shift_V": -0.54, "largest_force_left_eV_per_angstrom": 0.11, "dopants": {"Pr": {"effective_coordination_number": 6.52, "oxygen_bond_angstrom": 2.457, "share_of_its_oxygens_on_Si": 0.62, "share_of_its_oxygens_on_Hf": 0.38}, "Ti": {"effective_coordination_number": 4.6, "oxygen_bond_angstrom": 1.881, "share_of_its_oxygens_on_Si": 0.58, "share_of_its_oxygens_on_Hf": 0.31}}, "Si_O_Si_bridges": 38, "oxygens_on_one_Si": 20, "O_O_bonds": 0}, "structure_from_the_learned_potentials": {"cell_angstrom": [10.5, 10.5, 29.0], "elements": "Si O Si Si Si O O Si O O Si O O O O O Si O Si O O O O Si O Si Si O O O O Si O O O Si Si Si O O O Si Si Si Si O Si O O O O O O Si O O Si O O O O O O O O O Si O O Si O O Hf Hf O O O O Hf O Hf O O O O O O O Hf O O O O Hf Hf O O O Hf Hf O O Hf Hf O O O Hf O O O O O O O Hf Hf O Hf O O O O O O O O Hf O Hf O Hf Hf O O Hf O Hf O Hf O Hf Hf O O Ti Pr O O O O O Pr Ti Ti O O O O Ti Ti O O O O O Ti", "tags": "00010100000110000111010101100011010000111011011010101100001101001110101121222121112211121121222212212221221122112221221111221112121121122122111111111111111111111111111", "positions_angstrom": [[4.517, 4.554, 6.187], [3.075, 4.313, 6.88], [4.161, 9.939, 6.204], [7.263, 0.671, 12.254], [8.043, 7.101, 6.27], [4.075, 0.554, 10.266], [4.951, 3.144, 5.53], [3.866, 0.668, 8.685], [1.1, 3.578, 8.547], [8.564, 9.489, 8.635], [5.426, 1.963, 6.547], [0.063, 10.38, 12.837], [8.031, 2.072, 12.376], [9.339, 2.092, 8.275], [1.422, 2.11, 6.44], [8.844, 5.83, 5.673], [1.598, 0.598, 7.02], [1.92, 7.577, 18.138], [2.696, 1.143, 14.162], [7.418, 0.154, 10.737], [9.036, 8.365, 6.332], [3.499, 4.615, 15.936], [6.899, 2.22, 7.113], [6.65, 4.492, 14.282], [2.257, 0.732, 8.499], [5.619, 7.448, 10.697], [8.136, 9.304, 10.159], [7.51, 6.721, 7.767], [4.508, 1.939, 7.901], [8.569, 0.456, 6.378], [9.586, 8.801, 14.735], [0.337, 9.127, 11.801], [5.689, 4.797, 7.294], [1.455, 0.842, 15.179], [2.621, 10.382, 5.984], [6.006, 6.187, 8.066], [9.541, 4.578, 6.388], [8.461, 1.982, 6.894], [1.399, 7.556, 15.228], [5.679, 6.192, 9.649], [7.133, 8.1, 10.56], [9.264, 9.726, 7.168], [3.777, 4.051, 14.409], [0.121, 7.558, 14.311], [1.624, 3.633, 6.994], [2.752, 0.49, 12.695], [9.463, 10.286, 14.02], [5.227, 0.574, 5.732], [4.447, 8.497, 10.51], [0.638, 4.596, 6.129], [2.876, 2.763, 14.05], [5.017, 7.252, 7.345], [8.023, 10.068, 13.229], [5.274, 1.35, 16.803], [9.304, 4.631, 8.022], [4.519, 5.859, 5.196], [5.155, 7.275, 5.719], [0.322, 10.137, 7.213], [5.113, 0.037, 17.804], [0.411, 7.783, 12.727], [6.736, 7.377, 5.335], [9.574, 6.318, 14.413], [4.384, 8.617, 5.297], [4.37, 9.854, 7.843], [1.597, 9.346, 10.85], [9.63, 3.65, 10.478], [5.418, 10.478, 14.348], [8.979, 3.137, 5.872], [3.287, 8.332, 12.83], [10.008, 3.449, 8.907], [10.017, 3.823, 13.493], [5.594, 6.927, 12.252], [3.809, 2.87, 22.284], [2.276, 6.16, 19.725], [9.052, 1.459, 21.799], [3.811, 1.498, 23.758], [2.062, 3.988, 21.982], [7.309, 7.765, 20.12], [0.31, 2.873, 22.279], [9.287, 7.891, 18.108], [5.643, 1.153, 19.711], [5.573, 7.959, 18.107], [5.558, 1.459, 21.798], [3.807, 6.757, 23.729], [2.141, 10.138, 18.171], [0.392, 2.623, 20.143], [7.193, 2.606, 20.195], [2.064, 9.244, 21.97], [7.449, 3.843, 18.533], [9.301, 0.862, 15.148], [7.31, 4.318, 23.802], [3.934, 6.225, 17.834], [3.806, 4.315, 23.804], [0.313, 8.128, 22.25], [5.558, 5.466, 23.368], [9.058, 3.985, 21.987], [10.221, 3.037, 16.168], [3.816, 9.554, 23.788], [9.063, 0.203, 23.376], [0.414, 9.017, 18.586], [5.558, 3.986, 21.992], [0.312, 4.318, 23.797], [7.312, 8.124, 22.254], [4.04, 3.987, 18.007], [0.309, 6.758, 23.722], [5.555, 6.713, 21.776], [3.858, 2.473, 19.597], [9.038, 6.545, 19.632], [5.567, 9.242, 21.973], [2.062, 6.717, 21.772], [9.78, 0.037, 17.669], [7.042, 7.545, 16.11], [7.307, 1.5, 23.76], [0.314, 9.555, 23.788], [0.312, 1.499, 23.749], [9.174, 1.17, 19.722], [3.814, 8.125, 22.252], [7.307, 6.758, 23.731], [0.202, 3.906, 18.218], [3.789, 7.751, 20.126], [9.026, 2.556, 18.328], [4.05, 5.097, 19.994], [9.054, 6.714, 21.773], [7.316, 9.554, 23.793], [6.182, 2.242, 17.892], [5.928, 4.988, 17.664], [0.342, 5.378, 19.732], [2.061, 5.466, 23.361], [3.955, 0.382, 14.902], [7.307, 2.871, 22.285], [0.26, 7.859, 20.201], [5.608, 6.486, 19.672], [9.059, 5.465, 23.363], [1.27, 2.055, 17.876], [5.79, 0.71, 12.922], [5.565, 0.203, 23.377], [2.066, 1.461, 21.797], [2.306, 6.272, 16.483], [9.062, 9.243, 21.971], [2.065, 0.204, 23.374], [7.832, 4.195, 15.368], [2.042, 1.231, 19.593], [3.792, 9.068, 18.58], [7.46, 4.73, 12.855], [3.917, 10.443, 20.022], [9.698, 4.526, 15.189], [7.485, 7.528, 13.698], [5.653, 8.907, 14.171], [7.414, 0.122, 19.498], [2.154, 4.626, 18.242], [7.254, 5.277, 19.93], [9.486, 8.94, 10.951], [7.554, 9.308, 17.468], [0.196, 1.302, 16.412], [5.493, 6.66, 16.527], [5.354, 3.517, 14.254], [5.946, 5.92, 14.67], [0.347, 0.023, 20.002], [4.026, 2.324, 16.734], [8.853, 3.651, 12.166], [4.216, 7.142, 13.624], [4.004, 7.33, 15.595], [0.527, 5.267, 16.387], [6.247, 0.703, 15.624], [8.958, 5.08, 18.071], [3.447, 5.398, 13.543], [3.293, 9.756, 11.388]]}, "structure_after_r2SCAN": {"cell_angstrom": [10.5, 10.5, 29.0], "elements": "Si O Si Si Si O O Si O O Si O O O O O Si O Si O O O O Si O Si Si O O O O Si O O O Si Si Si O O O Si Si Si Si O Si O O O O O O Si O O Si O O O O O O O O O Si O O Si O O Hf Hf O O O O Hf O Hf O O O O O O O Hf O O O O Hf Hf O O O Hf Hf O O Hf Hf O O O Hf O O O O O O O Hf Hf O Hf O O O O O O O O Hf O Hf O Hf Hf O O Hf O Hf O Hf O Hf Hf O O Ti Pr O O O O O Pr Ti Ti O O O O Ti Ti O O O O O Ti", "tags": "00010100000110000111010101100011010000111011011010101100001101001110101121222121112211121121222212212221221122112221221111221112121121122122111111111111111111111111111", "positions_angstrom": [[4.517, 4.554, 6.187], [3.075, 4.313, 6.88], [4.161, 9.939, 6.204], [7.831, 0.481, 12.393], [8.043, 7.101, 6.27], [4.196, 0.533, 10.235], [4.951, 3.144, 5.53], [3.866, 0.668, 8.685], [1.1, 3.578, 8.547], [8.564, 9.489, 8.635], [5.426, 1.963, 6.547], [0.566, 10.182, 12.841], [8.632, 1.856, 12.592], [9.339, 2.092, 8.275], [1.422, 2.11, 6.44], [8.844, 5.83, 5.673], [1.598, 0.598, 7.02], [2.717, 7.266, 18.051], [3.346, 0.934, 14.234], [7.912, -0.004, 10.876], [9.036, 8.365, 6.332], [4.35, 4.373, 15.997], [6.899, 2.22, 7.113], [7.365, 4.249, 14.355], [2.257, 0.732, 8.499], [6.128, 7.354, 10.78], [8.559, 9.174, 10.193], [7.51, 6.721, 7.767], [4.508, 1.939, 7.901], [8.569, 0.456, 6.378], [10.243, 8.585, 14.809], [0.805, 8.958, 11.759], [5.689, 4.797, 7.294], [2.075, 0.586, 15.182], [2.621, 10.382, 5.984], [6.006, 6.187, 8.066], [9.541, 4.578, 6.388], [8.461, 1.982, 6.894], [2.101, 7.27, 15.091], [5.839, 6.196, 9.668], [7.704, 7.874, 10.68], [9.264, 9.726, 7.168], [4.504, 3.836, 14.45], [0.732, 7.338, 14.303], [1.624, 3.633, 6.994], [3.301, 0.324, 12.756], [10.049, 10.061, 14.094], [5.227, 0.574, 5.732], [5.149, 8.6, 10.66], [0.638, 4.596, 6.129], [3.573, 2.546, 14.16], [5.017, 7.252, 7.345], [8.584, 9.831, 13.334], [6.162, 1.083, 16.801], [9.304, 4.631, 8.022], [4.519, 5.859, 5.196], [5.155, 7.275, 5.719], [0.322, 10.137, 7.213], [6.04, -0.238, 17.791], [0.766, 7.592, 12.678], [6.736, 7.377, 5.335], [10.191, 6.103, 14.504], [4.384, 8.617, 5.297], [4.37, 9.854, 7.843], [2.124, 9.122, 10.88], [9.785, 3.6, 10.498], [6.002, 10.196, 14.338], [8.979, 3.137, 5.872], [3.759, 8.113, 12.837], [10.008, 3.449, 8.907], [10.723, 3.656, 13.483], [6.124, 6.691, 12.27], [4.76, 2.552, 22.246], [3.158, 5.909, 19.669], [10.003, 1.141, 21.761], [4.762, 1.18, 23.721], [3.013, 3.67, 21.944], [8.243, 7.458, 20.108], [1.261, 2.556, 22.242], [10.159, 7.636, 18.093], [6.584, 0.864, 19.683], [6.524, 7.689, 18.127], [6.509, 1.142, 21.76], [4.758, 6.44, 23.692], [3.062, 9.835, 18.181], [1.336, 2.326, 20.107], [8.139, 2.315, 20.14], [3.015, 8.927, 21.932], [8.354, 3.571, 18.453], [9.899, 0.578, 15.284], [8.261, 4.0, 23.765], [4.769, 6.034, 17.808], [4.757, 3.998, 23.766], [1.264, 7.81, 22.212], [6.509, 5.148, 23.33], [10.009, 3.667, 21.95], [11.008, 2.806, 16.116], [4.766, 9.236, 23.75], [10.014, -0.114, 23.338], [1.307, 8.738, 18.572], [6.508, 3.668, 21.954], [1.263, 4.0, 23.759], [8.263, 7.807, 22.217], [4.916, 3.756, 18.006], [1.26, 6.44, 23.684], [6.506, 6.395, 21.738], [4.786, 2.19, 19.573], [9.939, 6.254, 19.587], [6.518, 8.925, 21.935], [3.013, 6.4, 21.734], [10.624, -0.226, 17.726], [7.714, 7.504, 15.952], [8.258, 1.182, 23.722], [1.265, 9.238, 23.75], [1.263, 1.181, 23.712], [10.084, 0.882, 19.686], [4.765, 7.808, 22.214], [8.258, 6.44, 23.693], [1.106, 3.659, 18.163], [4.69, 7.466, 20.089], [9.955, 2.283, 18.288], [4.956, 4.832, 19.938], [10.005, 6.396, 21.735], [8.267, 9.237, 23.756], [7.162, 1.93, 17.813], [6.789, 4.766, 17.689], [1.213, 5.084, 19.691], [3.012, 5.148, 23.323], [4.564, 0.093, 14.935], [8.258, 2.554, 22.247], [1.226, 7.547, 20.157], [6.546, 6.191, 19.643], [10.01, 5.148, 23.325], [2.115, 1.763, 17.823], [6.327, 0.524, 12.962], [6.516, -0.114, 23.339], [3.016, 1.144, 21.759], [3.106, 6.051, 16.399], [10.013, 8.925, 21.933], [3.016, -0.114, 23.336], [8.558, 3.867, 15.395], [2.944, 0.96, 19.553], [4.733, 8.802, 18.575], [8.124, 4.598, 12.917], [4.881, 10.143, 20.016], [10.44, 4.304, 15.196], [8.105, 7.281, 13.641], [6.187, 8.639, 14.028], [8.331, -0.172, 19.46], [3.034, 4.364, 18.23], [8.197, 4.973, 19.882], [10.037, 8.892, 10.763], [8.484, 9.099, 17.382], [0.894, 1.083, 16.458], [6.26, 6.487, 16.52], [6.065, 3.294, 14.226], [6.698, 5.67, 14.764], [1.271, -0.264, 19.992], [4.92, 2.056, 16.769], [9.424, 3.44, 12.274], [4.791, 7.032, 13.625], [4.754, 7.178, 15.62], [1.386, 4.983, 16.317], [6.951, 0.368, 15.544], [9.848, 4.816, 17.97], [4.092, 5.21, 13.678], [3.78, 9.659, 11.415]]}, "notes_on_the_results": {"known_limit": "Where our DFT code holds a lanthanide's 4f shell in the core, it uses pslibrary's PAW files with an added f projector. That projector was set by agreement with VASP, so a repeat in VASP isn't wholly independent. "}, "run_times": ["melt and quench of 2 cells with the learned potential PET-MAD, 64 runs (167 atoms): 2,218 to 6,392 s each on 4 vCPUs (AMD EPYC, Intel Xeon).", "r²SCAN relaxation in our DFT code, 128 runs (167 atoms): 130 to 1,013 s each on 16 vCPUs (AMD EPYC, Intel Xeon).", "HSE06 single point in our DFT code, 4 runs (167 atoms): 500 to 757 s each on 16 vCPUs (AMD EPYC)."]}